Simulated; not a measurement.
{"formula": "CdCr2Se4", "space_group": "Fd-3m", "property": "sound speeds, the Debye temperature, and rough estimates of the thermal conductivity", "method": {"name": "Christoffel's equation for sound, starting from the crystal as relaxed in PBE+U (U = 2.8 eV on Cr)", "program": "dft", "run_in": "PBE+U", "by_quantity": ["Debye temperature, longitudinal speed of sound, transverse speed of sound: PBE+U, from the elastic constants"], "in_general": "The elastic constants, from strained cells in the ground state's own method, give the speeds and the Debye temperature. Cahill's model gives the conductivity of a glass, and Slack's formula a rough one for the crystal, with no scattering calculated and the anharmonicity guessed from Poisson's ratio. In our test on 51 measured crystals, with r²SCAN's elastic constants, Slack's was typically off by a factor of 2.6, either way. The ground state's own program gives the stresses. Our own scripts fit the elastic constants to them, and apply the published formulas."}, "values": {"longitudinal_sound_speed_of_a_polycrystal_in_km/s": 4.15, "shear_sound_speed_of_a_polycrystal_in_km/s": 2.11, "Debye_mean_of_the_sound_speeds_in_km/s": 2.35, "highest_sound_speed_in_any_direction_in_km/s": 4.36, "lowest_sound_speed_in_any_direction_in_km/s": 1.74, "acoustic_impedance_of_a_polycrystal_in_MRayl": 22.4, "Debye_temperature_from_the_elastic_constants_in_K": 245, "least_lattice_thermal_conductivity_at_300_K_by_Cahill's_model_in_W/(m_K)": 0.54, "lattice_thermal_conductivity_at_300_K_by_Slack's_formula_in_W/(m_K)": 1.5}, "structure": {"origin_choice": 2, "cell": {"a": 10.949}, "sites": [["Cd", "8a", 0.125, 0.125, 0.125], ["Cr", "16d", 0.5, 0.5, 0.5], ["Se", "32e", 0.2649, 0.2649, 0.2649]], "relaxed_in": "PBE+U (U = 2.8 eV on Cr)", "starting_structure": "a measured one from the Crystallography Open Database"}, "notes_on_the_results": {"notes": ["Sound, from the elastic constants by the DFT code's PBE+U: in a polycrystal 4.15 km/s lengthwise and 2.11 in shear, from a bulk modulus of 60.8 GPa, a shear modulus of 24.1 GPa and a density of 5.39 g/cm³. Its acoustic impedance is 22.4 MRayl.", "The three waves' speeds in km/s are 3.92, 2.41 and 2.41 along a. Over all directions they range from 1.74 to 4.36.", "Debye temperature: 245 K, from a mean speed of 2.35 km/s, which is over the single crystal's directions and weights the slowest waves most.", "Cahill's model gives 0.54 W/(m K) at 300 K for the conductivity that its lattice would have as a glass, which is roughly the least that it could have.", "Slack's formula gives 1.5 W/(m K) at 300 K, for 14 atoms in the primitive cell and a Grüneisen parameter of 1.94, which is only guessed from Poisson's ratio, 0.33. No scattering of phonons was calculated."]}, "run_times": {"this_calculation": ["PBE+U relaxation in a fixed cell for the elastic constants, 3 runs (14 atoms, 9×9×9 k-mesh, spin-polarised): from 68 s (3 steps) to 5.4 min (4 steps) on 16 vCPUs, summing to 11 min."]}}